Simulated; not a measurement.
{"formula": "Pd3Au2Bi", "space_group": "Cmmm", "property": "electric field gradients and quadrupole couplings", "method": {"name": "r²SCAN", "program": "our DFT code", "known_error": "These runs use's own PAW data, which differ from the ground state's."}, "notes": ["Spin–orbit coupling is left out, which can move the gradients at and beside Au and Bi. In our tests it moved some heavy elements' by next to nothing, and Bi's in Bi₂Se₃ by over half."], "caution": "Some of these results are doubtful; see the notes after them.", "values": {"sites": {"Pd1": {"Vzz_1e21_V_per_m2": -6.46, "asymmetry": 0.11, "isotope": "105Pd", "quadrupole_coupling_size_MHz": 103, "highest_NQR_line_MHz": 30.8}, "Pd2": {"Vzz_1e21_V_per_m2": -3.33, "asymmetry": 0.15, "isotope": "105Pd", "quadrupole_coupling_size_MHz": 53.1, "highest_NQR_line_MHz": 15.9}, "Au": {"Vzz_1e21_V_per_m2": -7.94, "asymmetry": 0.26, "isotope": "197Au", "quadrupole_coupling_size_MHz": 105, "highest_NQR_line_MHz": 53.1}, "Bi": {"Vzz_1e21_V_per_m2": -23.8, "asymmetry": 0.21, "Vzz_axis": "along c", "isotope": "209Bi", "quadrupole_coupling_size_MHz": 242, "highest_NQR_line_MHz": 40.3}}}, "structure": {"cell": {"a": 4.194, "b": 12.58, "c": 3.98}, "sites": [["Pd", "2a", 0, 0, 0], ["Pd", "4i", 0, 0.3324, 0], ["Au", "4j", 0, 0.1735, 0.5], ["Bi", "2c", 0.5, 0, 0.5]], "relaxed_in": "r²SCAN", "starting_structure": "a calculated one from the Alexandria database"}, "ground_state": {"method": "r²SCAN", "program": "our DFT code", "energy_above_hull_meV_per_atom": 34, "magnetic_order": "none"}, "notes_on_the_results": {"notes": ["The gradients are for atoms at rest. Vzz is the tensor's principal value of largest size. A coupling is the size of eQVzz/h, for the isotope's tabulated quadrupole moment Q (Stone, IAEA, INDC(NDS)-0833, 2021, and for Bi arXiv:2503.19488). A site's number counts its element's sites in the structure's order.", "By Löwdin's projections in our DFT code, Bi's p orbital along the axis of Vzz holds 1.06 electrons, and the two across it 1.02 each on average. These counts move charge from anions to cations, so they compare only between sites with like neighbours, and to about 0.03 electron. In our tests an imbalance of under 0.2 electron followed the gradient poorly.", "The gradient at Pd1 and Pd2 is what is left of large parts that cancel. In our repeats of gradients over 0.3 × 10²¹ V/m² that passed our other checks, our DFT code's and VASP's sizes differed by over a quarter at 3 of 36 sites of Pd.", "The gradient at Au is less sure than the known error says. Those of linear gold(I) were 11 to 38% too small, and those of square-planar gold(III) up to 1.9 mm/s off, most of all where the measured one is near zero.", "At Pd1, Pd2 and Au, a coarser mesh of k-points may change the gradient by up to a quarter, or by 0.04 × 10²¹ V/m² where it is small.", "The remaining notes are on the crystal's structure and ground state.", "Another structure of this formula, one from Alexandria in space group P-3m1, lies 12 meV per atom below the crystal."]}, "run_times": {"this_property": ["Our DFT code, r²SCAN single point with electric field gradients (6 atoms, 3,900 k-points): 2.4 min on 4 vCPUs (Intel Xeon).", "Our DFT code, r²SCAN single point with electric field gradients on a coarser k-mesh as a check (6 atoms, 1,650 k-points): 41 s on 4 vCPUs (Intel Xeon).", "Our DFT code, r²SCAN single point (6 atoms, 864 k-points): 35 s on 4 vCPUs (Intel Xeon).", "Together these used 15 vCPU-minutes."]}}